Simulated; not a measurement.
{"formula": "KTlNpCl6", "space_group": "P-31c", "property": "refractive index and optical absorption", "method": {"name": "r²SCAN+rVV10 by independent particles, moved to HSE06's gap, without excitons, local fields, phonons or spin–orbit coupling", "program": "dft", "known_error": "We have no test on magnets, and in our tests on 54 other crystals with direct gaps over 1.2 eV, it missed the refractive index measured below the gap by 3% on average."}, "notes": ["In a magnet one shift for all transitions is crude, and those within an ion's own shell, which colour many such crystals, are missing. With Tl and Np, spin–orbit coupling could lower the edge by anything from almost nothing to about 1.2 eV, and no value from this spectrum is corrected for that. If p, d or f levels of Tl and Np form a band edge, spin–orbit coupling mixes them, which can brighten a weak or forbidden transition, though not one that parity forbids. r²SCAN+rVV10 misplaces the f levels of Np, so the transitions from or to them are unreliable.", "Spin–orbit coupling, which is left out, splits a partly filled f shell, and may change the gap and this spectrum markedly.", "The onsets share the error of HSE06's gap. We have no test on such magnets, and in our tests on four magnetic dioxides of actinides HSE06 missed the measured gap by 0.3 eV on average.", "Coordinates of k are in the reciprocal axes of the conventional cell.", "The remaining notes are on the crystal's structure and ground state.", "A partly filled 5f shell has several states in r²SCAN, and a calculation can end in one that is up to 0.1 eV per atom above the lowest, with another gap and another ranking of the magnetic orders.", "The ground state's moments on neptunium are the spins alone, without the orbital moments that spin–orbit coupling brings. The real moments on neptunium, and their order, may be quite different, or they may vanish.", "r²SCAN puts the filled 5f levels of neptunium too high and the empty ones too low, so the real gap may be much wider than r²SCAN's, as it was by 1.5 to 2 eV in our tests of three dioxides.", "With spin–orbit coupling a gap in r²SCAN+rVV10 is usually too narrow, so it needn't be nearer the real one than the gap without.", "r²SCAN+rVV10 can choose the wrong magnetic order, or give one to a crystal that really has none."], "caution": "The crystal's structure or ground state is in some doubt; see the notes after the results.", "values": {"refractive_index_at_long_wavelengths": 1.74, "electronic_permittivity": 3.04, "refractive_index_at_589_nm": 1.78, "refractive_index_at_589_nm_by_polarisation": {"across c": 1.79, "along c": 1.76}, "birefringence_at_long_wavelengths": 0.028, "birefringence_at_589_nm": 0.03, "abbe_number": 25, "onset_of_direct_absorption_at_1_per_μm_eV": 3.24, "onset_above_band_gap_eV": 0.11, "onset_of_direct_absorption_at_10_per_μm_eV": 4.14, "direct_absorption_at_589_nm_per_μm": 0, "efficiency_of_an_ideal_solar_cell_0.5_μm_thick_by_direct_absorption_percent": 1.4}, "structure": {"cell": {"a": 7.641, "c": 11.862}, "sites": [["K", "2c", "1/3", "2/3", 0.25], ["Tl", "2b", 0, 0, 0], ["Np", "2d", "2/3", "1/3", 0.25], ["Cl", "12i", 0.049, 0.3871, 0.6255]], "relaxed_in": "r²SCAN+rVV10", "starting_structure": "a calculated one from the Alexandria database"}, "ground_state": {"method": "r²SCAN+rVV10", "program": "dft", "energy_above_hull_meV_per_atom": 38, "magnetic_order": "ferromagnetic", "kind_of_order_is_decided_in_this_method": false}, "notes_on_the_results": {"notes": ["Every transition is moved up by 1.45 eV, which makes the least direct gap 3.24 eV, as in HSE06. The band gap in HSE06 is 3.14 eV, and without a phonon or the flip of a spin nothing is absorbed between the two.", "The transition across r²SCAN+rVV10's least direct gap, at a point near k = (0.2, −0.08, 0.02), is weak: its Kane energy 2|p|²/m is 0.03 eV, as a mean over polarisations (0.05 across c and 0.00 along c). That is summed over the 3 transitions within about 0.03 eV of the lowest. The first transition at that point whose mean Kane energy is 1 eV or more lies 2.88 eV higher.", "The polarisations' onsets lie close together: their spread, from where one reaches 1 per μm to where all do, is 0.01 eV.", "Up to 10 eV, the mean ε₂, smoothed by 0.1 eV, has peaks of 0.58 at 4.2 eV, 0.75 at 5.0 eV, 3.0 at 6.5 eV and 4.0 at 8.2 eV.", "Sunlight (AM1.5G) offers 1.2 mA/cm² above the band gap of 3.14 eV, of which a film 500 nm thick on a mirror, with no reflection at its front, absorbs 0.5 by direct transitions. With only the radiative loss of a perfect absorber with that gap, a film's efficiency would be 1.4%.", "The remaining notes are on the crystal's structure and ground state.", "The magnetic order is undecided, since the lowest states are too close to rank with confidence. The spins lie 7.4 Å or more apart and hardly couple, so they would be paramagnetic at all but the lowest temperatures.", "The gap depends on the order: in r²SCAN+rVV10 and on the same k-points, another state, with opposed spins and no net moment, has a gap that is 0.07 eV wider."]}, "run_times": {"this_property": ["HSE06 single point with band energies (18 atoms, 18 k-points, bands at 5 k-points, spin-polarised): 4.6 min on 16 vCPUs (Intel Xeon).", "HSE06 single point with band energies (18 atoms, 18 k-points, bands at 5 k-points, spin-polarised): 4.9 min on 32 vCPUs (Intel Xeon).", "PBEsol+U single point, 7 runs (18 atoms, 2×2×2 k-mesh, spin-polarised): 21 s to 5.7 min each on 4 vCPUs (Intel Xeon), summing to 22 min.", "PBEsol+U search for the lowest filling of the orbitals (18 atoms, 2×2×2 k-mesh, spin-polarised, light settings): 12 min on 4 vCPUs (Intel Xeon).", "r²SCAN+rVV10 single point with independent-particle optics, 2 runs (18 atoms, 81 k-points, spin-polarised): 66 s (1 k-point for the optics, 60 empty bands) and 7.5 min (127 empty bands, k·p interpolation between the k-points) on 16 vCPUs.", "Together these used 8.4 vCPU-hours."]}}